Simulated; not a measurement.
{"subject": "Diffusion of F as an interstitial along the (103)[010] symmetric tilt boundary of WSi2 (C11b)", "series": ["Interstitials diffusing along the (103)[010] symmetric tilt boundary of WSi2 (C11b), in which the moving element changes", "Diffusion of F as an interstitial along grain boundaries of WSi2 (C11b), in which the boundary changes"], "method": "Plane-wave PAW r²SCAN in our DFT code, at a cutoff of 570 eV, with no spin–orbit coupling, zero-point energy, tunnelling or entropy. The periodic cell has 210 sites and one defect, 10.1 Å from its images. Its size is fixed, as are the atoms at its second boundary, 14.2 Å away. The perfect crystal's cell has 81 sites, and meshes that are about as dense. The perfect crystal's lowest form, and another that our calculation of its segregation found, were also relaxed in r²SCAN in a cell of 432 sites, where that method puts the other one lower. That changes its lowest energy by -0.14 eV in r²SCAN, +0.03 eV in PBEsol and +0.03 eV in RPBE, and the segregation energies count from there. The perfect crystal's barriers are still the smaller cell's. A learned potential proposed the defect's forms and the hops between them, some of several atoms at once, within about 4.5 Å of the boundary. An optimiser of ours then relaxed on r²SCAN's forces the forms that might be lowest, and the forms and saddles of the lowest routes, aiming at 0.03 eV/Å, on 4 k-points and with a Gaussian smearing of 0.25 eV. Those runs had no spin. Hops in which atoms pass from site to site in a ring round the cell, or that take an antisite about half its width from the rest of the defect, were left out. Each relaxed hop was traced from end to end, in steps that move no atom by more than about 1 Å, so a short one may have no points but its ends and its top. No frequencies were calculated. Each energy is a single point on 19 k-points, with a search for lower electronic states, extrapolated from a smearing of 0.15 eV. There the program solves a few k-points and interpolates to the rest, and the search's trials take a coarser mesh. The other methods are such single points on r²SCAN's deciding structures, on 19 k-points, scaled to their own volume of WSi2: PBEsol (510 eV, lengths × 0.9988) and RPBE (510 eV, lengths × 1.011). Lengths, charges and moments are r²SCAN's. A route is a chain of hops that carries F on without end, at least partly along the named direction, and its migration barrier is its highest point over that defect's lowest form. Each migration barrier counts from the lowest state in its own cell, so where the boundary binds the mover it can have a higher one than the crystal and still carry more.", "known_errors": "In random cases without a gap, a second search, twice as hard and on another potential, changed the easiest direction's value by 0.03 eV on average (2% of the mean value), and by over 0.1 eV in 4 of 32, and the other direction's by 0.02 eV on average (1% of the mean value), and by over 0.1 eV in 3 of 32. In tests, mostly of metals' grain boundaries, a new search in a cell of about twice the area changed the easiest direction's value by 0.15 eV on average (8% of the mean value), and by over 0.1 eV in 7 of 12, and the other direction's by 0.13 eV on average (6% of the mean value), and by over 0.1 eV in 3 of 11. One ordered boundary or interface at 0 K isn't a real one, which is more disordered and has many routes. In MoSi2 and WSi2 a defect's energy can converge slowly with the cell's size. So a weak binding's sign may differ at a lower coverage. ", "lab_check": "Too few measurements could be compared to pass or fail our migration barriers in conducting compounds. The mean error of r²SCAN was 1.56 eV for 3 loosely measured activation energies of guests in films of TiN (205% of their size, with all of ours too high). Such measurements disagree widely, and a film may have open gaps between its grains.", "clean_boundary": {"method": "r²SCAN", "crystal": "C11b", "disorientation_deg": 78.16, "energy_J_m2": 0.89, "excess_volume_A": 0.03, "work_of_separation_J_m2": 4.23, "roomiest_hole_radius_A": 1.75, "roomiest_hole_radius_in_the_bulk_A": 1.74, "repeat_in_coincidence_cells": 1, "found_by": "A search of 1,704 trials on interatomic potentials, ranked by the learned PET-MAD, varied the grains' slide, the boundary's number of atoms and its repeat, at the crystal's composition. r²SCAN relaxed the lowest candidates, and this is the lowest of those that ended soundly, or the simplest that ties with it."}, "in_the_perfect_crystal": [{"defect": "F as an interstitial", "searched": {"PET-MAD": {"starts": 26, "forms": 3, "paths": 109}, "r²SCAN": {"forms": 3, "paths": 5, "further_tops_looked_at": 3}}, "forms": [{"form": "A", "F": {"neighbours_A": {"Si": [1.67]}, "next_atom_beyond_those_A": 2.14, "Voronoi_volume_A3": 10.2, "Bader_charge_e": -0.98}, "over_the_lowest_form_eV": {"r²SCAN": 0.0}}, {"form": "B", "F": {"neighbours_A": {"Si": [1.58]}, "next_atom_beyond_those_A": 1.99, "Voronoi_volume_A3": 10.5, "Bader_charge_e": -0.99}, "over_the_lowest_form_eV": {"r²SCAN": 0.03}}], "main_hops": [{"hop": 1, "between_forms": ["A", "B"], "atoms_that_move_A": [["F", 2.21]], "F_at_the_top": {"neighbours_A": {"Si": [1.65, 1.92], "W": [2.12]}, "next_atom_beyond_those_A": 2.49, "Voronoi_volume_A3": 10.1, "Bader_charge_e": -1.04}, "top_over_its_two_ends_eV": {"r²SCAN": [0.32, 0.28]}, "top_over_the_lowest_form_eV": {"r²SCAN": 0.32}}], "lowest_route_in_any_direction": {"hops_in_a_repeat": 2, "repeat_A": 3.21, "highest_hop": 1, "migration_barrier_eV": {"r²SCAN": 0.32, "PBEsol": 0.3, "RPBE": 0.27}}}], "at_the_boundary": [{"defect": "F as an interstitial", "searched": {"PET-MAD": {"starts": 92, "forms": 23, "paths": 754}, "r²SCAN": {"forms": 8, "paths": 8, "further_tops_looked_at": 43}}, "forms": [{"form": "A", "F": {"height_A": 0.76, "neighbours_A": {"Si": [1.63]}, "next_atom_beyond_those_A": 2.04, "Voronoi_volume_A3": 11.0, "Bader_charge_e": -0.98}, "atoms_between_sites": ["F", "Si"], "host_atoms_well_off_their_sites": 1, "over_the_lowest_form_eV": {"r²SCAN": 0.0}}, {"form": "B", "F": {"height_A": 0.74, "neighbours_A": {"Si": [1.62]}, "next_atom_beyond_those_A": 2.26, "Voronoi_volume_A3": 10.3, "Bader_charge_e": -0.98}, "over_the_lowest_form_eV": {"r²SCAN": 0.67}}, {"form": "C", "F": {"height_A": 1.43, "neighbours_A": {"Si": [1.73, 2.3], "W": [2.06, 2.1]}, "next_atom_beyond_those_A": 2.57, "Voronoi_volume_A3": 10.5, "Bader_charge_e": -0.96}, "over_the_lowest_form_eV": {"r²SCAN": 1.32}}, {"form": "D", "F": {"height_A": 1.54, "neighbours_A": {"Si": [1.62]}, "next_atom_beyond_those_A": 2.0, "Voronoi_volume_A3": 10.5, "Bader_charge_e": -0.98}, "over_the_lowest_form_eV": {"r²SCAN": 1.46}}], "main_hops": [{"hop": 1, "between_forms": ["A", "B"], "atoms_that_move_A": [["F", 1.88]], "F_at_the_top": {"height_A": 0.5, "neighbours_A": {"Si": [1.67, 1.88]}, "next_atom_beyond_those_A": 2.14, "Voronoi_volume_A3": 10.0, "Bader_charge_e": -1.04}, "top_over_its_two_ends_eV": {"r²SCAN": [0.83, 0.15]}, "top_over_the_lowest_form_eV": {"r²SCAN": 0.83}}, {"hop": 2, "between_forms": ["A", "D"], "atoms_that_move_A": [["F", 2.55]], "F_at_the_top": {"height_A": 1.22, "neighbours_A": {"Si": [1.6]}, "next_atom_beyond_those_A": 2.01, "Voronoi_volume_A3": 10.8, "Bader_charge_e": -0.98}, "top_over_its_two_ends_eV": {"r²SCAN": [1.62, 0.16]}, "top_over_the_lowest_form_eV": {"r²SCAN": 1.62}}, {"hop": 3, "between_forms": ["C", "A"], "atoms_that_move_A": [["F", 2.87], ["Si", 0.83]], "F_at_the_top": {"height_A": 0.88, "neighbours_A": {"Si": [1.8, 2.12], "W": [2.02, 2.06]}, "next_atom_beyond_those_A": 2.61, "Voronoi_volume_A3": 10.3, "Bader_charge_e": -0.97}, "top_over_its_two_ends_eV": {"r²SCAN": [0.3, 1.62]}, "top_over_the_lowest_form_eV": {"r²SCAN": 1.62}}, {"hop": 4, "between_forms": ["C", "D"], "atoms_that_move_A": [["F", 1.82]], "F_at_the_top": {"height_A": 1.74, "neighbours_A": {"Si": [1.65, 1.96], "W": [2.14]}, "next_atom_beyond_those_A": 2.48, "Voronoi_volume_A3": 10.3, "Bader_charge_e": -1.03}, "top_over_its_two_ends_eV": {"r²SCAN": [0.53, 0.39]}, "top_over_the_lowest_form_eV": {"r²SCAN": 1.85}}], "lowest_route_along_[010]": {"hops_in_a_repeat": 2, "repeat_A": {"[010]": 3.21, "[-301]": 0.0}, "highest_hop": 1, "migration_barrier_eV": {"r²SCAN": 0.83, "PBEsol": 0.64, "RPBE": 0.72}}, "lowest_route_along_[-301]": {"hops_in_a_repeat": 3, "repeat_A": {"[010]": 1.61, "[-301]": 6.2}, "highest_hop": 4, "migration_barrier_eV": {"r²SCAN": 1.85, "PBEsol": 1.65, "RPBE": 1.63}}}], "result": {"in the perfect crystal": {"migration_barrier_eV": {"r²SCAN": 0.32, "PBEsol": 0.3, "RPBE": 0.27}}, "along [010]": {"migration_barrier_eV": {"r²SCAN": 0.83, "PBEsol": 0.64, "RPBE": 0.72}}, "along [-301]": {"migration_barrier_eV": {"r²SCAN": 1.85, "PBEsol": 1.65, "RPBE": 1.63}}, "segregation_energy_eV_negative_if_bound": {"r²SCAN": -1.76, "PBEsol": -1.77, "RPBE": -1.78}, "easiest_top_over_the_lowest_state_in_the_perfect_crystal_eV": {"r²SCAN": -0.94, "PBEsol": -1.13, "RPBE": -1.06}, "easiest_direction_less_the_perfect_crystal_eV": {"r²SCAN": 0.51, "PBEsol": 0.35, "RPBE": 0.45}, "agreement": "The methods agree on the sign. In r²SCAN, PBEsol and RPBE the migration barrier is higher along the boundary. They span 0.16 eV, or 31% of the largest.", "with_the_segregation_energy_counted": {"about": "That difference plus the segregation energy is the change in the activation energy of the flux that this defect carries, while it's dilute and in equilibrium with the perfect crystal. A strongly bound one soon fills its sites, and then gains less. Another defect may carry more.", "easiest_direction_less_the_perfect_crystal_eV": {"r²SCAN": -1.25, "PBEsol": -1.42, "RPBE": -1.34}, "agreement": "The methods agree on the sign. In r²SCAN, PBEsol and RPBE that flux has a lower activation energy along the boundary. They span 0.17 eV, or 12% of the largest."}, "second_code": "On the same structures and the relaxations' k-points, r²SCAN gives the easiest route a migration barrier of 0.83 eV in our DFT code and 0.84 eV in VASP, 1% apart.", "log10_rates": {"about": "The common logarithm of (kT/h) exp(−E/kT), per second, with that migration barrier as E. The prefactor is assumed, and entropies and correlation are left out, so it may be off by a few powers of ten. It's for a defect that is already there.", "at_100_C": {"easiest direction": {"r²SCAN": 1.7, "PBEsol": 4.2, "RPBE": 3.2, "spread": 2.5}, "perfect crystal": {"r²SCAN": 8.6, "PBEsol": 8.8, "RPBE": 9.2, "spread": 0.6}}, "at_400_C": {"easiest direction": {"r²SCAN": 6.9, "PBEsol": 8.4, "RPBE": 7.8, "spread": 1.5}, "perfect crystal": {"r²SCAN": 10.8, "PBEsol": 10.9, "RPBE": 11.1, "spread": 0.3}}}}, "structures": {"of": "F as an interstitial, at the boundary, relaxed in r²SCAN", "cell_A": [[8.029, -6.1993, 0.0], [8.029, 6.1993, 0.0], [0.0, 0.0, 28.3494]], "boundary_at_z_A": 14.17, "symbols": "Si W Si Si W Si Si W Si Si W Si Si W Si Si Si W Si W Si Si W Si Si W Si Si W Si W Si Si Si W Si Si Si W Si W Si Si W Si Si W Si Si W Si W Si Si Si Si W Si W Si Si W Si Si W Si Si W Si W Si Si Si W Si Si Si W Si W Si Si W Si Si W Si Si W Si W Si Si Si Si W Si W Si Si W Si Si W Si Si W Si W Si Si Si W Si Si Si W Si W Si Si W Si Si W Si Si W Si W Si Si Si Si W Si W Si Si W Si Si W Si Si W Si W Si Si Si W Si Si Si W Si W Si Si W Si Si W Si Si W Si W Si Si Si Si W Si W Si Si W Si Si W Si Si W Si W Si Si Si W Si Si Si W Si W Si Si W Si Si W Si Si W Si W Si Si F", "lowest_form_A": [[0.0, 0.5, 0.0], [1.61, 2.52, 0.0], [0.0, 4.56, 0.0], [3.21, 0.5, 0.0], [4.82, 2.52, 0.0], [3.21, 4.56, 0.0], [6.42, 0.5, 0.0], [8.03, 2.52, 0.0], [6.42, 4.56, 0.0], [9.64, 0.5, 0.0], [11.24, 2.52, 0.0], [9.64, 4.56, 0.0], [12.85, 0.5, 0.0], [14.45, 2.52, 0.0], [12.85, 4.56, 0.0], [1.61, 4.18, 2.02], [0.0, 2.1, 2.02], [1.61, 0.04, 2.04], [1.61, 5.81, 4.04], [0.0, 3.76, 4.04], [1.61, 1.7, 4.05], [1.61, 3.33, 6.04], [0.0, 1.27, 6.06], [0.0, 5.41, 6.06], [1.61, 0.84, 8.06], [1.61, 4.98, 8.07], [0.01, 2.92, 8.07], [0.0, 4.54, 10.08], [1.61, 2.49, 10.1], [0.0, 0.43, 10.09], [-0.01, 6.19, 12.09], [1.61, 4.12, 12.13], [0.01, 2.05, 12.13], [1.53, 5.65, 14.14], [-0.01, 3.69, 14.17], [1.61, 1.64, 14.18], [-0.0, 2.03, 16.21], [1.63, 4.09, 16.24], [0.06, 6.19, 16.21], [-0.0, 0.4, 18.25], [1.59, 2.43, 18.26], [0.01, 4.51, 18.27], [0.02, 2.89, 20.27], [1.6, 4.95, 20.3], [1.6, 0.8, 20.28], [-0.0, 5.38, 22.29], [0.0, 1.24, 22.29], [1.61, 3.3, 22.31], [1.61, 1.68, 24.3], [-0.0, 3.74, 24.31], [1.61, 5.8, 24.31], [1.61, 0.03, 26.31], [0.0, 2.09, 26.33], [1.61, 4.17, 26.33], [4.82, 4.18, 2.02], [3.21, 2.1, 2.02], [4.82, 0.04, 2.04], [4.82, 5.81, 4.04], [3.21, 3.76, 4.04], [4.82, 1.7, 4.05], [4.82, 3.33, 6.04], [3.21, 1.27, 6.06], [3.21, 5.41, 6.06], [4.82, 0.84, 8.06], [4.81, 4.98, 8.07], [3.21, 2.92, 8.09], [3.21, 4.54, 10.09], [4.82, 2.49, 10.1], [3.21, 0.44, 10.1], [3.21, 6.22, 12.11], [4.81, 4.12, 12.13], [3.21, 2.05, 12.14], [4.89, 5.66, 14.14], [3.21, 3.68, 14.18], [4.82, 1.64, 14.18], [3.21, 2.02, 16.22], [4.79, 4.09, 16.24], [3.21, 6.03, 16.41], [3.21, 0.4, 18.24], [4.83, 2.43, 18.26], [3.21, 4.48, 18.31], [3.21, 2.88, 20.27], [4.83, 4.95, 20.3], [4.82, 0.8, 20.28], [3.21, 5.38, 22.29], [3.21, 1.24, 22.29], [4.82, 3.3, 22.31], [4.82, 1.68, 24.3], [3.21, 3.74, 24.31], [4.82, 5.8, 24.31], [4.82, 0.03, 26.31], [3.21, 2.09, 26.33], [4.82, 4.17, 26.33], [8.03, 4.18, 2.02], [6.42, 2.1, 2.02], [8.03, 0.04, 2.04], [8.03, 5.81, 4.04], [6.42, 3.76, 4.04], [8.03, 1.7, 4.05], [8.03, 3.33, 6.04], [6.42, 1.27, 6.06], [6.42, 5.41, 6.06], [8.03, 0.84, 8.06], [8.03, 4.98, 8.07], [6.41, 2.92, 8.07], [6.42, 4.54, 10.08], [8.02, 2.49, 10.08], [6.42, 0.43, 10.09], [6.43, 6.19, 12.09], [8.01, 4.16, 12.12], [6.41, 2.05, 12.13], [8.01, 5.77, 14.16], [6.43, 3.69, 14.17], [8.07, 1.65, 14.17], [6.42, 2.03, 16.21], [7.99, 4.16, 16.21], [6.37, 6.19, 16.21], [6.43, 0.4, 18.25], [8.01, 2.47, 18.26], [6.41, 4.51, 18.27], [6.41, 2.89, 20.27], [8.03, 4.95, 20.27], [8.03, 0.81, 20.29], [6.43, 5.38, 22.29], [6.42, 1.24, 22.29], [8.03, 3.3, 22.3], [8.03, 1.68, 24.3], [6.42, 3.74, 24.31], [8.03, 5.79, 24.31], [8.03, 0.03, 26.31], [6.42, 2.09, 26.33], [8.03, 4.17, 26.33], [11.24, 4.18, 2.02], [9.64, 2.1, 2.02], [11.24, 0.04, 2.04], [11.24, 5.81, 4.04], [9.64, 3.76, 4.04], [11.24, 1.7, 4.05], [11.24, 3.33, 6.04], [9.64, 1.27, 6.06], [9.64, 5.41, 6.06], [11.24, 0.84, 8.06], [11.24, 4.98, 8.07], [9.64, 2.92, 8.08], [9.62, 4.55, 10.07], [11.24, 2.49, 10.1], [9.64, 0.42, 10.09], [9.63, 6.21, 12.1], [11.24, 4.22, 12.07], [9.49, 2.06, 12.04], [11.24, 5.77, 14.17], [9.59, 3.79, 14.16], [11.24, 2.08, 13.54], [9.52, 2.13, 16.32], [11.24, 4.1, 16.18], [9.62, 6.18, 16.24], [9.64, 0.37, 18.26], [11.24, 2.45, 18.23], [9.64, 4.52, 18.26], [9.63, 2.89, 20.26], [11.24, 4.94, 20.26], [11.24, 0.81, 20.29], [9.64, 5.38, 22.28], [9.64, 1.24, 22.29], [11.24, 3.3, 22.3], [11.24, 1.68, 24.3], [9.64, 3.74, 24.31], [11.24, 5.79, 24.31], [11.24, 0.03, 26.32], [9.64, 2.09, 26.33], [11.24, 4.17, 26.33], [14.45, 4.18, 2.02], [12.85, 2.1, 2.02], [14.45, 0.04, 2.04], [14.45, 5.81, 4.04], [12.85, 3.76, 4.04], [14.45, 1.7, 4.05], [14.45, 3.33, 6.04], [12.85, 1.27, 6.06], [12.85, 5.41, 6.06], [14.46, 0.84, 8.06], [14.46, 4.98, 8.07], [12.84, 2.92, 8.08], [12.86, 4.55, 10.07], [14.47, 2.49, 10.08], [12.84, 0.42, 10.09], [12.85, 6.21, 12.1], [14.47, 4.16, 12.12], [12.99, 2.06, 12.04], [14.47, 5.77, 14.16], [12.89, 3.79, 14.16], [14.41, 1.65, 14.17], [12.96, 2.13, 16.32], [14.49, 4.15, 16.21], [12.86, 6.18, 16.24], [12.84, 0.37, 18.26], [14.47, 2.47, 18.26], [12.84, 4.52, 18.26], [12.85, 2.89, 20.26], [14.46, 4.95, 20.27], [14.45, 0.81, 20.29], [12.85, 5.38, 22.28], [12.85, 1.24, 22.29], [14.45, 3.3, 22.3], [14.45, 1.68, 24.3], [12.85, 3.74, 24.31], [14.45, 5.79, 24.31], [14.45, 0.03, 26.31], [12.85, 2.09, 26.33], [14.45, 4.17, 26.33], [11.23, 1.24, 14.93]], "top_of_the_easiest_route_A": [[0.0, 0.5, 0.0], [1.61, 2.52, 0.0], [0.0, 4.56, 0.0], [3.21, 0.5, 0.0], [4.82, 2.52, 0.0], [3.21, 4.56, 0.0], [6.42, 0.5, 0.0], [8.03, 2.52, 0.0], [6.42, 4.56, 0.0], [9.64, 0.5, 0.0], [11.24, 2.52, 0.0], [9.64, 4.56, 0.0], [12.85, 0.5, 0.0], [14.45, 2.52, 0.0], [12.85, 4.56, 0.0], [1.6, 4.18, 2.02], [-0.01, 2.09, 2.02], [1.59, 0.03, 2.04], [1.6, 5.8, 4.04], [-0.01, 3.75, 4.04], [1.6, 1.69, 4.05], [1.59, 3.31, 6.05], [-0.01, 1.25, 6.06], [-0.02, 5.39, 6.06], [1.6, 0.82, 8.07], [1.58, 4.96, 8.07], [-0.01, 2.9, 8.09], [-0.02, 4.52, 10.1], [1.59, 2.47, 10.1], [0.0, 0.42, 10.09], [-0.01, 6.18, 12.12], [1.6, 4.13, 12.14], [-0.01, 2.05, 12.13], [1.61, 5.76, 14.2], [0.01, 3.72, 14.18], [1.6, 1.64, 14.18], [0.04, 2.06, 16.23], [1.6, 4.12, 16.23], [-0.0, 6.19, 16.24], [0.03, 0.41, 18.25], [1.62, 2.47, 18.26], [0.01, 4.54, 18.27], [0.02, 2.91, 20.27], [1.61, 4.96, 20.3], [1.62, 0.82, 20.28], [0.01, 5.4, 22.29], [0.01, 1.26, 22.29], [1.62, 3.32, 22.31], [1.62, 1.69, 24.3], [0.01, 3.75, 24.31], [1.62, 5.8, 24.31], [1.62, 0.03, 26.32], [0.01, 2.09, 26.33], [1.62, 4.18, 26.33], [4.81, 4.18, 2.02], [3.2, 2.09, 2.02], [4.8, 0.03, 2.04], [4.81, 5.8, 4.04], [3.2, 3.75, 4.04], [4.81, 1.69, 4.05], [4.8, 3.31, 6.04], [3.2, 1.25, 6.06], [3.2, 5.39, 6.06], [4.8, 0.81, 8.07], [4.81, 4.96, 8.07], [3.2, 2.9, 8.08], [3.18, 4.53, 10.06], [4.8, 2.45, 10.09], [3.2, 0.41, 10.1], [3.17, 6.18, 12.02], [4.78, 4.05, 12.02], [3.19, 2.02, 12.14], [4.93, 5.47, 13.86], [3.21, 3.69, 14.16], [4.82, 1.63, 14.18], [3.23, 2.06, 16.22], [4.84, 4.18, 16.2], [3.12, 6.13, 16.35], [3.22, 0.42, 18.24], [4.83, 2.49, 18.24], [3.2, 4.54, 18.28], [3.23, 2.9, 20.26], [4.83, 4.96, 20.28], [4.83, 0.83, 20.27], [3.22, 5.4, 22.28], [3.22, 1.26, 22.29], [4.83, 3.32, 22.3], [4.83, 1.69, 24.3], [3.22, 3.75, 24.31], [4.83, 5.8, 24.31], [4.83, 0.03, 26.32], [3.22, 2.09, 26.33], [4.83, 4.18, 26.33], [8.02, 4.18, 2.02], [6.42, 2.09, 2.02], [8.02, 0.03, 2.04], [8.02, 5.8, 4.04], [6.41, 3.75, 4.04], [8.02, 1.69, 4.05], [8.02, 3.31, 6.05], [6.41, 1.25, 6.06], [6.41, 5.39, 6.06], [8.01, 0.82, 8.06], [8.02, 4.96, 8.07], [6.4, 2.9, 8.08], [6.42, 4.53, 10.07], [8.0, 2.47, 10.09], [6.41, 0.4, 10.11], [6.42, 6.18, 12.07], [8.01, 4.13, 12.12], [6.42, 2.02, 12.14], [8.03, 5.75, 14.18], [6.45, 3.66, 14.17], [8.04, 1.62, 14.18], [6.44, 2.05, 16.22], [8.05, 4.12, 16.22], [6.54, 6.21, 16.3], [6.43, 0.42, 18.25], [8.05, 2.47, 18.25], [6.45, 4.54, 18.26], [6.44, 2.91, 20.26], [8.05, 4.97, 20.28], [8.04, 0.83, 20.28], [6.44, 5.4, 22.28], [6.43, 1.26, 22.29], [8.04, 3.32, 22.3], [8.04, 1.69, 24.3], [6.43, 3.75, 24.31], [8.04, 5.8, 24.31], [8.04, 0.03, 26.32], [6.43, 2.09, 26.33], [8.04, 4.18, 26.33], [11.23, 4.17, 2.02], [9.63, 2.09, 2.02], [11.23, 0.03, 2.04], [11.23, 5.8, 4.04], [9.62, 3.75, 4.04], [11.23, 1.69, 4.05], [11.23, 3.31, 6.05], [9.62, 1.25, 6.06], [9.62, 5.39, 6.07], [11.23, 0.82, 8.06], [11.23, 4.96, 8.08], [9.62, 2.9, 8.09], [9.62, 4.53, 10.09], [11.22, 2.48, 10.09], [9.61, 0.4, 10.08], [9.6, 6.19, 12.11], [11.23, 4.14, 12.12], [9.57, 2.06, 12.05], [11.24, 5.74, 14.18], [9.61, 3.75, 14.16], [11.08, 1.8, 13.94], [9.67, 2.03, 16.18], [11.24, 4.13, 16.22], [9.68, 6.2, 16.23], [9.63, 0.41, 18.27], [11.26, 2.48, 18.24], [9.65, 4.53, 18.25], [9.65, 2.91, 20.26], [11.26, 4.97, 20.27], [11.26, 0.82, 20.28], [9.65, 5.4, 22.28], [9.65, 1.26, 22.29], [11.25, 3.32, 22.3], [11.25, 1.69, 24.3], [9.65, 3.75, 24.31], [11.25, 5.8, 24.31], [11.25, 0.03, 26.32], [9.64, 2.09, 26.32], [11.25, 4.18, 26.33], [14.44, 4.17, 2.02], [12.84, 2.09, 2.02], [14.44, 0.03, 2.04], [14.44, 5.8, 4.04], [12.84, 3.75, 4.04], [14.44, 1.69, 4.05], [14.44, 3.31, 6.05], [12.84, 1.25, 6.06], [12.83, 5.39, 6.07], [14.44, 0.82, 8.07], [14.44, 4.96, 8.08], [12.84, 2.9, 8.09], [12.83, 4.53, 10.1], [14.44, 2.47, 10.11], [12.83, 0.4, 10.09], [12.82, 6.18, 12.12], [14.44, 4.13, 12.15], [12.84, 2.03, 12.14], [14.45, 5.73, 14.18], [12.84, 3.71, 14.19], [14.51, 1.68, 14.19], [12.96, 2.16, 16.32], [14.48, 4.16, 16.22], [12.86, 6.2, 16.25], [12.87, 0.4, 18.22], [14.48, 2.49, 18.27], [12.86, 4.54, 18.26], [12.86, 2.9, 20.26], [14.46, 4.97, 20.28], [14.47, 0.82, 20.28], [12.86, 5.4, 22.28], [12.86, 1.26, 22.29], [14.46, 3.32, 22.3], [14.46, 1.69, 24.3], [12.86, 3.75, 24.31], [14.46, 5.8, 24.31], [14.46, 0.03, 26.32], [12.86, 2.09, 26.32], [14.46, 4.18, 26.33], [12.3, 0.57, 14.68]]}, "notes_on_the_results": {"doubts": ["For F as an interstitial, at the boundary: its lowest form also has Si of the clean cell over 0.7 Å from any site, as when the guest pushes an atom aside or takes its place."]}, "run_times": ["search for forms and paths on the learned potential PET-MAD (211 atoms): 5,991 s on 16 vCPUs (Intel Xeon).", "r²SCAN relaxations of forms, paths and saddles in our DFT code, 15 runs (211 atoms): 12 to 137 s each on one H100.", "force constants on the learned potential PET-MAD, from which DFT's optimiser starts, 9 runs (211 atoms): 66 to 225 s each on 8 vCPUs (AMD EPYC, Intel Xeon).", "search for forms and paths on the learned potential PET-MAD, 20 runs (82 to 211 atoms): 3 to 3,239 s each on 8 vCPUs (AMD EPYC, Intel Xeon).", "r²SCAN single point, with a search for lower electronic states, in our DFT code, 12 runs (210 to 433 atoms): 46 to 119 s each on one H100.", "PBEsol stresses of the perfect crystal, for its lattice, in our DFT code (3 atoms): 22 s on 16 vCPUs (AMD EPYC).", "PBEsol single point, with a search for lower electronic states, in our DFT code, 6 runs (211 to 433 atoms): 27 to 41 s each on one H100.", "RPBE stresses of the perfect crystal, for its lattice, in our DFT code (3 atoms): 25 s on 16 vCPUs (AMD EPYC).", "RPBE single point, with a search for lower electronic states, in our DFT code, 6 runs (211 to 433 atoms): 27 to 44 s each on one H100.", "PBEsol single point, with a search for lower electronic states, in our DFT code, in which at least one calculation stopped for want of memory: 140 s on 16 vCPUs (Intel Xeon).", "PBEsol single point, with a search for lower electronic states, in our DFT code (210 atoms): 271 s on 32 vCPUs (AMD EPYC).", "RPBE single point, with a search for lower electronic states, in our DFT code, in which at least one calculation stopped for want of memory: 82 s on 16 vCPUs (Intel Xeon).", "RPBE single point, with a search for lower electronic states, in our DFT code (210 atoms): 313 s on 32 vCPUs (Intel Xeon).", "r²SCAN relaxations of forms, paths and saddles in our DFT code, 9 runs (82 atoms): 153 to 1,946 s each on 8 vCPUs (AMD EPYC, Intel Xeon).", "r²SCAN single point, with a search for lower electronic states, in our DFT code, 5 runs (81 to 82 atoms): 285 to 646 s each on 8 vCPUs (AMD EPYC, AMD EPYC 9755).", "PBEsol single point, with a search for lower electronic states, in our DFT code, 5 runs (81 to 82 atoms): 159 to 242 s each on 8 vCPUs (AMD EPYC, AMD EPYC 9755, Intel Xeon).", "RPBE single point, with a search for lower electronic states, in our DFT code, 5 runs (81 to 82 atoms): 163 to 196 s each on 8 vCPUs (AMD EPYC, AMD EPYC 9755, Intel Xeon).", "r²SCAN relaxation in our DFT code (82 atoms): 92 s on 8 vCPUs (AMD EPYC).", "r²SCAN relaxation in our DFT code, 2 runs (433 atoms): 23 to 29 s each on one H100."]}